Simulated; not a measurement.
{"formula": "Sc3AuGa2", "space_group": "P4/mmm", "property": "electric field gradients and quadrupole couplings", "method": {"name": "r²SCAN", "program": "dft", "known_error": "These runs use's own PAW data, which differ from the ground state's."}, "notes": ["The gradients are for atoms at rest. Vzz is the tensor's principal value of largest size. A coupling is the size of eQVzz/h, for the isotope's tabulated quadrupole moment Q (Stone, IAEA, INDC(NDS)-0833, 2021). A site's number counts its element's sites in the structure's order.", "Spin–orbit coupling is left out, which can move the gradients at and beside Au. In our tests it moved some heavy elements' by next to nothing, and Bi's in Bi₂Se₃ by over half."], "caution": "Some of these results are doubtful; see the notes after them.", "values": {"sites": {"Sc1": {"Vzz_1e21_V_per_m2": 0.24, "asymmetry": 0.0, "isotope": "45Sc", "quadrupole_coupling_size_MHz": 1.28, "highest_NQR_line_MHz": 0.275}, "Sc2": {"Vzz_1e21_V_per_m2": 0.11, "asymmetry": 0.0, "isotope": "45Sc", "quadrupole_coupling_size_MHz": 0.597, "highest_NQR_line_MHz": 0.128}, "Au": {"Vzz_1e21_V_per_m2": -1.14, "asymmetry": 0.0, "Vzz_axis": "along c", "isotope": "197Au", "quadrupole_coupling_size_MHz": 15.0, "highest_NQR_line_MHz": 7.52}, "Ga": {"Vzz_1e21_V_per_m2": 0.52, "asymmetry": 0.0, "isotope": "69Ga", "quadrupole_coupling_size_MHz": 2.15, "highest_NQR_line_MHz": 1.07}}}, "structure": {"cell": {"a": 3.389, "c": 9.904}, "sites": [["Sc", "1a", 0, 0, 0], ["Sc", "2g", 0, 0, 0.3314], ["Au", "1d", 0.5, 0.5, 0.5], ["Ga", "2h", 0.5, 0.5, 0.1643]], "relaxed_in": "r²SCAN", "starting_structure": "a calculated one from the Alexandria database"}, "ground_state": {"method": "r²SCAN", "program": "dft", "energy_above_hull_meV_per_atom": 36, "magnetic_order": "none"}, "notes_on_the_results": {"notes": ["At Au, a coarser mesh of k-points changes the gradient by 20%.", "By Löwdin's projections in the DFT code, Au's d orbitals hold 9.57 electrons, and dxy + dx²−y² − (dxz + dyz)/2 − dz² is +0.01, with z along the axis of Vzz. These counts move charge from anions to cations, so they compare only between sites with like neighbours, and to about 0.03 electron. A positive imbalance makes Vzz more positive, but uneven p orbitals, which aren't counted, often outweigh it.", "The gradient at Au is less sure than the known error says. Those of linear gold(I) were 11 to 38% too small, and those of square-planar gold(III) up to 1.9 mm/s off, most of all where the measured one is near zero.", "At Sc1, Sc2 and Ga, a coarser mesh of k-points may change the gradient by up to a quarter, or by 0.04 × 10²¹ V/m² where it is small."]}, "run_times": {"this_property": ["r²SCAN single point with electric field gradients (6 atoms, 3,468 k-points): 53 s on 4 vCPUs (Intel Xeon).", "r²SCAN single point with electric field gradients on a coarser k-mesh as a check (6 atoms, 1,600 k-points): 16 s on 4 vCPUs (Intel Xeon).", "r²SCAN single point (6 atoms, 768 k-points): 16 s on 4 vCPUs (AMD EPYC).", "Together these used 5.7 vCPU-minutes."]}}